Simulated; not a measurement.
{"formula": "NaMnF3", "space_group": "Pnma", "property": "relaxed structure and ground state", "method": {"name": "r²SCAN+rVV10", "program": "dft", "in_general": "The crystal is relaxed with density functional theory in a plane-wave PAW code, using r²SCAN+rVV10, with spin. That is r²SCAN, a meta-GGA functional, with the nonlocal rVV10 term for dispersion forces. DFT starts from a learned potential's guess (PET-MAD or PET-OMat) where that lies near the starting structure, and from the starting structure too where the guess goes far. A few collinear magnetic orders are tried wherever a moment survives, and the relaxation keeps the starting symmetry unless such an order lowers it. All this is at 0 K, for perfectly ordered crystals, without zero-point energy, spin–orbit coupling or a Hubbard U."}, "values": {"volume_Å3_per_atom": 12.36, "density_g_per_cm3": 3.62, "formation_energy_eV_per_atom": -2.957, "cohesive_energy_eV_per_atom": 4.41, "band_gap_eV": 3.08, "least_direct_gap_eV": 3.19, "magnetic_order": "antiferromagnetic", "net_spin_moment_μB_per_formula_unit": 0.0, "largest_atomic_spin_moment_μB": 4.21}, "structure": {"cell": {"a": 5.73, "b": 7.905, "c": 5.459}, "sites": [["Na", "4c", 0.064, 0.25, 0.5197], ["Mn", "4a", 0, 0, 0], ["F", "4c", 0.4428, 0.25, 0.374], ["F", "8d", 0.1949, 0.5661, 0.3106]], "relaxed_in": "r²SCAN+rVV10", "starting_structure": "a measured one from the Crystallography Open Database", "before_relaxation": {"space_group": "Pnma", "cell": {"a": 5.747, "b": 8.004, "c": 5.548}, "sites": [["Na", "4c", 0.0532, 0.25, 0.4926], ["Mn", "4a", 0, 0, 0], ["F", "4c", 0.4466, 0.25, 0.3792], ["F", "8d", 0.1935, 0.5578, 0.3124]]}}, "measured": ["Measured at an unlisted temperature: a = 5.747 Å, b = 8.004 Å and c = 5.548 Å (Ricerca Scientifica 39, 21, 1969; COD 1527946). The relaxed volume is 3.1% smaller. In the measured cell, the relaxed fractional coordinates put every atom within 0.17 Å of its measured place."], "notes_on_the_results": {"notes": ["Relaxed NaMnF₃: space group Pnma, 20 atoms in the primitive cell, 12.36 Å³ per atom, 3.62 g/cm³", "Neighbours: Na has 8 F at 2.26 to 2.85 Å [1 more F at 3.38 Å]. Mn has 6 F (4 at 2.10 and 2 at 2.12 Å) [MnF₆ octahedron, angles 87 to 93°]. F1 has 2 Mn at 2.12 Å and 2 Na at 2.26 and 2.31 Å. F2 has 2 Mn at 2.10 Å and 3 Na (1 at 2.27, 1 at 2.56 and 1 at 2.85 Å). The shortest Na–Mn distance is 3.19 Å, Na–Na 3.81 Å and Mn–Mn 3.95 Å.", "Formation energy: −2.957 eV per atom, from bcc Na (space group Im-3m), antiferromagnetic δ-Mn (space group Im-3m, lower in r²SCAN+rVV10 than its usual form) and F₂ molecules.", "Magnetism: antiferromagnetic, with no net moment. Spins are opposed in all of the Mn–Mn pairs at 3.96 Å and in none at 5.46 Å. The spins form alternating (110) layers, 2.3 Å apart. The pairs that F bridges at over 140° are Mn–F–Mn at 3.96 Å (141°), all opposed. The moments within atomic spheres, whose radii are about 0.4 of each atom's shortest bond and so grow with it, are Mn ±4.21 μB.", "This is the lowest state found from 17 collinear starts. On the structure relaxed from parallel spins, rougher runs with fewer k-points give the states these energies in meV per Mn, by the share of Mn–Mn pairs that are opposed: this order (all at 3.96 Å, none at 5.46 Å and none at 5.59 Å), −38; 5/6 at 3.96 Å, none at 5.46 Å and half at 5.59 Å, −32; 2/3 at 3.96 Å, none at 5.46 Å and all at 5.59 Å, −27; 2/3 at 3.96 Å, none at 5.46 Å and half at 5.59 Å, −25; parallel, 0. With the full k-points, and relaxed only where that promised a gain, this state lies 38 meV per Mn below parallel spins. This order promised next to none, so its structure is the one to which the parallel start relaxed. The list leaves out further states, from −25 up.", "Band gap (r²SCAN+rVV10): 3.08 eV, indirect, from the zone-boundary point k = (0, 0.5, 0.5) to Γ. The least direct gap is 3.19 eV, at Γ. Here k is in the reciprocal axes of the conventional cell."]}, "run_times": {"this_calculation": ["r²SCAN+rVV10 single point, 7 runs (20 atoms, spin-polarised): from 7 s (24 k-points, light settings) to 9 s (32 k-points, light settings) on 4 vCPUs (AMD EPYC), summing to 55 s.", "r²SCAN+rVV10 single point, 15 runs (spin-polarised): from 4 s (20 atoms, 24 k-points, light settings) to 22 s (20 atoms, 150 k-points) on 16 vCPUs, summing to 2.6 min.", "r²SCAN+rVV10 relaxation (20 atoms, 36 k-points, spin-polarised, 6 steps): 8 s on 16 vCPUs (Intel Xeon).", "r²SCAN+rVV10 single point with band energies, 2 runs (20 atoms, 150 k-points, spin-polarised): 13 s (bands at 97 k-points) and 13 s (bands at 24 k-points) on 16 vCPUs (AMD EPYC).", "Together these used 54 vCPU-minutes."]}}